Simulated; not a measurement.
{"formula": "LaRh3Sb", "space_group": "Cmcm", "property": "relaxed structure and formation energy", "method": {"name": "r²SCAN", "program": "dft", "known_error": "On compounds other than oxides and halides in our tests, it missed measured formation enthalpies by 0.06 eV per atom and volumes by 1.6% on average. Its competing phases and elements may have used any of our builds. Put on one zero, their energies agreed within 0.13 meV per atom in nine of ten, but about one magnetic run in fifty ended in another state."}, "notes": ["A learned potential took the relaxation's first steps, and DFT finished it. No distortion of lower symmetry was looked for, except any that an order of spins or orbitals brings, so the crystal may be unstable against one.", "The values with spin–orbit coupling rest on a further run, with no atom moved. All the others leave it out.", "The hull is built from a list of measured and predicted phases of these elements, in the same method. Most of those were relaxed by a learned potential and then loosely by DFT, which in a few left the potential's cell as it was.", "In our tests the cohesive energies of 22 transition metals missed by 0.4 eV per atom on average, and a compound carries its elements' errors in proportion.", "The states at the Fermi level are averaged over about 0.1 eV.", "A label such as Rh1 counts that element's sites, in the structure's order.", "The formation energy is relative to double hcp La, fcc Rh and rhombohedral Sb.", "Our list of phases has no other structure of this formula, so none was compared."], "values": {"formation_energy_eV_per_atom": -0.641, "energy_above_hull_meV_per_atom": 73, "cohesive_energy_eV_per_atom": 5.2, "band_gap_eV": 0.0, "states_at_fermi_level_per_eV_per_atom": 0.61, "unenhanced_sommerfeld_coefficient_mJ_per_K2_per_mol_of_atoms": 1.43, "density_g_per_cm3": 9.84, "volume_Å3_per_atom": 19.21, "magnetic_order": "none", "formation_energy_with_spin_orbit_eV_per_atom": -0.637, "band_gap_with_spin_orbit_eV": 0.0, "states_at_fermi_level_with_spin_orbit_per_eV_per_atom": 0.61, "dimensions_of_bonding": 3, "is_polar": false, "nearest_neighbours_Å": {"Rh–Sb": 2.54, "Rh–Rh": 2.56, "La–Rh": 3.18}, "neighbours": {"La": "12 Rh at 3.18 to 3.63 Å, 2 Sb at 3.22 Å and 2 La at 3.50 Å [2 more Sb at 3.73 Å]", "Rh1": "6 Rh (2 at 2.56 and 4 at 2.73 Å), 2 Sb at 2.63 Å and 4 La at 3.49 Å [icosahedron]", "Rh2": "3 Sb (1 at 2.54 and 2 at 2.90 Å), 3 Rh (1 at 2.65 and 2 at 2.73 Å) and 4 La (2 at 3.18, 1 at 3.27 and 1 at 3.63 Å) [3 more Rh at 3.37 to 3.41 Å]", "Sb": "8 Rh (2 at 2.54, 2 at 2.63 and 4 at 2.90 Å) and 2 La at 3.22 Å [2 more La at 3.73 Å]"}, "lowest_mixture_of_other_formulas": [{"formula": "LaRh3Sb2", "space_group": "C2/m", "share_of_atoms": 0.6, "formation_energy_eV_per_atom": -0.821, "structure_is_from": "Alexandria"}, {"formula": "LaRh3", "space_group": "P6_3/mmc", "share_of_atoms": 0.4, "formation_energy_eV_per_atom": -0.553, "structure_is_from": "the Materials Project"}], "energy_above_that_mixture_meV_per_atom": 73}, "structure": {"cell": {"a": 6.051, "b": 12.401, "c": 5.121}, "sites": [["La", "4c", 0, 0.4038, 0.25], ["Rh", "4a", 0, 0, 0], ["Rh", "8g", 0.2186, 0.1627, 0.25], ["Sb", "4c", 0, 0.8146, 0.25]], "relaxed_in": "r²SCAN", "before_relaxation": {"source": "a calculated one from the Alexandria database", "space_group": "Cmcm", "cell": {"a": 6.063, "b": 12.5, "c": 5.167}, "sites": [["La", "4c", 0, 0.403, 0.25], ["Rh", "4a", 0, 0, 0], ["Rh", "8g", 0.2212, 0.1625, 0.25], ["Sb", "4c", 0, 0.8153, 0.25]]}}, "notes_on_the_results": {"notes": ["No lower state came from starting with parallel or opposed spins."]}, "run_times": {"relaxation_and_ground_state": ["The learned potential PET-MAD, first guess at the structure, which DFT may not use (10 atoms): 9 s on 4 vCPUs (AMD EPYC).", "r²SCAN single point, 8 runs (10 atoms): from 14 s (160 k-points, light settings) to 31 s (448 k-points) on 4 vCPUs (Intel Xeon), summing to 2.9 min.", "r²SCAN single point, 5 runs (spin-polarised, light settings): from 11 s (10 atoms, 160 k-points) to 57 s (20 atoms, 96 k-points) on 16 vCPUs, summing to 1.9 min.", "r²SCAN relaxation (10 atoms, 216 k-points, 7 steps): 18 s on 16 vCPUs (Intel Xeon).", "r²SCAN single point with band energies (10 atoms, 240 k-points, bands at 211 k-points): 14 s on 16 vCPUs (Intel Xeon).", "r²SCAN single point with density of states (10 atoms, 90 k-points, 720-point k-mesh for the density of states): 7 s on 16 vCPUs (Intel Xeon).", "r²SCAN+SOC single point with density of states (10 atoms, 90 k-points, 720-point k-mesh for the density of states): 23 s on 16 vCPUs (Intel Xeon).", "Together these used 60 vCPU-minutes."]}}